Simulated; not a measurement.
{"material": "amorphous Ge₄₄S₅₆", "family": "infrared chalcogenide glasses", "design": {"base": "S", "second": "Ge", "second_percent": 44, "third": null, "third_percent": 0, "fourth": null, "fourth_percent": 0}, "nominal_atomic_percent": {"Ge": 44.0, "S": 56.0}, "method": "One cell of this glass, which learned potentials quenched from the melt and DFT then relaxed. One cell's values scatter about the glass's. The melts were cooled under a load, which was chosen to bring six trial glasses near their measured densities. So fast a quench leaves more disorder than a real glass has, and the composition may really crystallise or unmix. VASP then calculated the cells in r²SCAN+rVV10 at one k-point, without spin. A cell counts as relaxed if no force is over 0.15 eV/Å. A learned potential proposes how the ions follow a strain or a field, and directions in which it slides are pinned. That can leave one cell's modulus a fifth too high. The moduli are Voigt's averages, an upper bound. Neighbours are counted within 0.4 Å of the sum of their covalent radii but not across four-membered rings, and their means are over the atoms. The mean bond length averages each kind of bond's median. The formation energy is from the elements' crystals and molecules, whose runs had their own cutoff and k-meshes, with no correction. The electrons' responses are plain r²SCAN's. The spectrum is of independent electrons on a finer mesh, with the empty bands raised by HSE06's shift. Tauc's line is fitted where α is 100,000 to 400,000 per cm. The index is at 1550 nm, from that spectrum alone. The index leaves out the defects' absorption, below the Tauc gap or under 0.25 eV in r²SCAN. A nearly gapless cell's index can be a fifth from the others'.", "check_against_measurements": {"summary": "Against measurements on chalcogenide films and glasses, this method's mean error, and its root-mean-square error in a change, were: density 3% low and 4% (32 cases, and 1 with no value); Young's modulus 14% low and 20% (32 cases); index 7% high and 11% (18 cases); dielectric constant κ 4% high and 24% (8 cases, and 2 with no value); Tauc gap 22% low and 29% (27 cases). Over amorphous materials of all sorts, they were 1% high and 2% for 50 bond lengths, and 1% high and 13% for 53 coordination numbers. Between like materials the Tauc gap did no better than predicting no change. There were too few cases to judge dielectric constant κ. No formation energy or thermal conductivity was compared.", "properties": {"density": {"bar": "met", "least_change_taken_as_resolved": "10%"}, "Young's modulus": {"bar": "missed, with an error in a change of 20%, against a bar of 13% and 44% for predicting no change", "least_change_taken_as_resolved": "22%"}, "refractive index": {"bar": "missed, with an error in a change of 11%, against a bar of 3.5% and 22% for predicting no change", "least_change_taken_as_resolved": "13%"}, "mean bond length": {"bar": "missed, with an error in a change of 2.7% among films, against a bar of 2% and 22% for predicting no change", "least_change_taken_as_resolved": "4%"}, "mean coordination number": {"bar": "missed, with an error in a change of 13% (15% among films), against a bar of 10% and 69% for predicting no change", "least_change_taken_as_resolved": "17%"}}, "failed": {"Tauc gap, between like materials": "an error in a change of 29%, against a bar of 9% and 24% for predicting no change"}}, "atoms_in_the_cell": {"Ge": 44, "S": 56}, "density_g_per_cm3": 3.39, "youngs_modulus_gpa": 31.364, "mean_coordination": 2.86, "mean_bond_length_angstrom": 2.304, "formation_energy_ev_per_atom": -0.228, "static_dielectric_constant": 12.502, "refractive_index": 2.618, "tauc_gap_ev": 1.526, "bulk_modulus_gpa": 21.682, "shear_modulus_gpa": 12.457, "electronic_dielectric_constant": 6.719, "hse06_gap_between_levels_at_gamma_ev": 1.658, "failures": [], "structure_from_the_learned_potential": {"cubic_cell_side_angstrom": 13.429, "positions_angstrom": {"Ge": [[11.406, 0.357, 1.251], [8.12, 0.823, 3.049], [1.349, 10.906, 5.634], [2.954, 4.434, 9.11], [0.142, 1.696, 3.49], [13.408, 11.327, 8.845], [11.2, 12.897, 3.711], [0.032, 7.789, 8.025], [6.587, 8.783, 8.101], [7.375, 0.331, 6.855], [12.716, 9.49, 2.439], [10.975, 3.455, 5.522], [5.835, 3.257, 6.157], [9.223, 6.631, 9.465], [7.407, 11.066, 4.261], [0.522, 3.309, 0.896], [6.068, 11.146, 11.736], [2.574, 10.452, 2.422], [6.637, 12.869, 10.068], [1.741, 0.692, 11.403], [9.81, 7.473, 11.992], [3.782, 2.178, 8.635], [1.983, 9.705, 11.164], [12.368, 11.719, 12.107], [5.467, 1.613, 10.338], [10.642, 8.501, 5.298], [8.95, 12.765, 12.508], [8.475, 6.43, 3.725], [4.901, 3.457, 12.767], [5.741, 7.646, 10.986], [11.842, 4.27, 9.201], [8.883, 11.042, 6.372], [3.933, 10.235, 12.664], [4.103, 9.144, 5.316], [1.86, 4.55, 11.33], [6.989, 8.595, 0.638], [8.767, 4.452, 0.243], [11.618, 6.018, 1.086], [0.537, 2.372, 6.701], [9.944, 6.972, 7.09], [5.171, 4.499, 2.942], [0.724, 8.506, 5.768], [1.681, 7.552, 9.907], [2.995, 4.468, 5.528]], "S": [[1.802, 1.32, 9.135], [11.039, 10.581, 5.78], [3.341, 10.751, 6.621], [4.637, 8.307, 0.08], [7.79, 6.53, 12.912], [10.101, 1.504, 4.282], [13.264, 3.682, 4.707], [8.551, 9.804, 8.285], [6.983, 6.687, 8.9], [0.327, 5.473, 1.444], [10.377, 11.064, 12.889], [6.749, 3.251, 4.168], [2.619, 7.419, 5.253], [4.549, 9.889, 3.276], [3.196, 11.747, 0.709], [12.252, 12.763, 10.106], [10.873, 5.248, 12.544], [11.404, 8.172, 0.996], [6.278, 3.611, 10.994], [0.523, 2.857, 12.067], [7.453, 9.353, 11.716], [9.111, 12.01, 2.908], [0.556, 6.355, 11.415], [2.068, 11.314, 9.638], [6.977, 12.351, 0.03], [9.921, 5.065, 2.453], [3.34, 5.0, 12.996], [8.577, 5.654, 5.826], [12.583, 7.738, 4.293], [5.945, 12.468, 7.996], [0.173, 12.357, 6.863], [12.183, 9.438, 8.898], [12.071, 6.028, 7.361], [4.992, 9.476, 9.446], [9.533, 4.401, 9.279], [13.269, 13.169, 0.095], [12.026, 2.556, 1.763], [3.925, 1.967, 6.367], [4.054, 1.374, 12.154], [6.087, 3.204, 1.145], [7.316, 2.445, 7.613], [11.793, 2.442, 7.618], [9.809, 1.209, 13.303], [9.434, 13.082, 7.158], [4.943, 5.204, 6.609], [2.017, 2.308, 2.111], [6.128, 8.49, 5.927], [9.173, 8.541, 3.627], [6.603, 13.351, 4.799], [3.593, 6.596, 9.233], [8.827, 13.113, 10.304], [1.467, 11.959, 3.676], [6.472, 6.518, 2.828], [1.403, 8.667, 1.932], [0.041, 9.791, 12.289], [1.441, 4.576, 7.44]]}}, "structure_relaxed_by_dft": {"cubic_cell_side_angstrom": 13.472, "positions_angstrom": {"Ge": [[11.341, 0.353, 1.371], [7.469, 0.573, 2.753], [1.35, 10.862, 5.815], [2.929, 4.548, 9.179], [0.272, 1.558, 3.546], [0.184, 11.638, 9.048], [10.54, 0.024, 3.973], [13.078, 7.85, 8.495], [6.702, 8.78, 8.167], [7.279, 0.287, 6.638], [12.86, 9.536, 2.478], [11.156, 3.277, 5.837], [5.533, 3.155, 6.069], [9.353, 6.499, 9.35], [7.393, 10.915, 4.217], [0.47, 3.334, 0.997], [6.181, 11.24, 11.738], [2.64, 10.37, 2.522], [6.716, 12.929, 10.017], [1.579, 0.715, 11.582], [10.049, 7.464, 11.808], [3.73, 2.225, 8.799], [2.174, 9.831, 11.264], [12.581, 11.812, 12.335], [5.475, 1.588, 10.415], [10.723, 8.373, 5.277], [9.164, 12.859, 12.366], [8.492, 6.396, 3.577], [5.018, 3.503, 12.736], [5.811, 7.662, 11.021], [11.89, 4.333, 9.047], [8.922, 10.967, 6.298], [4.098, 10.322, 12.802], [4.137, 9.118, 5.491], [1.87, 4.665, 11.424], [7.236, 8.647, 0.536], [8.848, 4.445, 0.005], [11.649, 6.082, 1.011], [0.702, 2.346, 6.884], [9.954, 6.64, 6.874], [4.947, 4.722, 2.688], [0.599, 8.504, 6.184], [1.687, 7.754, 9.953], [2.844, 4.906, 5.577]], "S": [[1.697, 1.489, 9.346], [11.091, 10.487, 5.778], [3.401, 10.77, 6.737], [4.831, 8.399, 0.164], [7.995, 6.603, 12.79], [9.134, 1.823, 3.713], [13.394, 3.505, 4.833], [8.681, 9.791, 8.272], [7.06, 6.683, 8.972], [0.261, 5.487, 1.565], [10.507, 11.089, 12.756], [5.901, 2.946, 3.926], [2.54, 7.473, 5.422], [4.575, 9.68, 3.39], [3.38, 11.762, 0.904], [12.688, 13.15, 10.482], [11.076, 5.283, 12.467], [11.471, 8.238, 1.014], [6.359, 3.606, 10.935], [0.467, 2.987, 12.2], [7.538, 9.418, 11.656], [9.021, 12.002, 2.914], [0.741, 6.56, 11.661], [2.293, 11.56, 9.826], [7.226, 12.415, 13.387], [9.921, 5.06, 2.25], [3.446, 5.033, 13.009], [8.477, 5.455, 5.589], [12.758, 7.812, 4.374], [6.037, 12.438, 7.971], [0.305, 12.5, 6.974], [12.274, 9.945, 9.161], [11.833, 5.4, 6.78], [5.07, 9.486, 9.461], [9.553, 4.25, 9.324], [13.368, 13.122, 0.466], [12.081, 2.516, 1.952], [3.787, 1.81, 6.589], [4.199, 1.418, 12.319], [6.297, 3.6, 1.025], [7.289, 2.431, 7.286], [11.999, 2.224, 7.888], [10.138, 1.235, 13.067], [9.413, 13.151, 6.774], [4.911, 5.178, 6.678], [2.07, 2.38, 2.103], [6.181, 8.443, 6.01], [9.256, 8.486, 3.595], [6.257, 13.085, 4.778], [3.586, 6.7, 9.235], [8.913, 13.21, 10.167], [1.47, 11.833, 3.784], [6.472, 6.614, 2.781], [1.477, 8.619, 1.918], [0.219, 9.889, 12.415], [1.367, 4.68, 7.557]]}}, "run_times": ["melt and quench on a learned NEP in LAMMPS, and an anneal on PET-MAD-S 1.6, 6 runs (100 atoms): 824 to 1,385 s each on 4 vCPUs (AMD EPYC, Intel Xeon).", "r²SCAN+rVV10 relaxation in VASP, 6 runs (100 atoms): 644 to 1,295 s each on 16 vCPUs (AMD EPYC).", "r²SCAN response to a field in VASP, 4 runs (100 atoms): 973 to 3,380 s each on 16 vCPUs (AMD EPYC, Intel Xeon).", "r²SCAN+rVV10 force constants in VASP, 4 runs (100 atoms): 500 to 711 s each on 16 vCPUs (AMD EPYC, Intel Xeon).", "r²SCAN+rVV10 elastic constants in VASP, 6 runs (100 atoms): 624 to 1,193 s each on 16 vCPUs (AMD EPYC, Intel Xeon).", "HSE06 levels in VASP, 4 runs (100 atoms): 107 to 169 s each on 16 vCPUs (AMD EPYC, Intel Xeon).", "r²SCAN optical spectrum in VASP, 4 runs (100 atoms): 321 to 761 s each on 16 vCPUs (AMD EPYC, Intel Xeon)."]}